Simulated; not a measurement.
{"formula": "Cr2Ir3B5", "space_group": "Imm2", "property": "orbital make-up of the electronic states", "method": {"name": "r²SCAN, with Löwdin's projections of the states", "program": "our DFT code", "known_error": "In our tests on 61 crystals, our DFT code and VASP agreed within 0.05 eV on a centre and 1 point on a share nine times in ten, but another choice of orbitals often changes a share by 10 to 60% of itself, and typically moves a centre by 0.1 eV, or by 0.3 for an early metal's d and 0.7 for a metal's p."}, "notes": ["Our DFT code projects the states on free atoms' orbitals, made orthogonal by Löwdin's method, and our own script averages over energy, so counts and shares are approximate.", "A shell's centre is the mean energy of the middle 80% of its filled states, over all its element's atoms, and its marks are the means around their 10% and 90% points. Its count includes its share of the bonds, so a formally empty shell has one too.", "Energies are from the Fermi level, and states are counted down to −12 eV, or −17 for Cr 3d and B 2p. A shell may have gaps between its marks, so its centre is a mean and needn't be a level. Weight in a distant band can pull a mark far out, and the centre too.", "Densities of states are of both spins, and are converged to about 5%, except beside narrow peaks and in dips. Those at the Fermi level are averaged over about 0.1 eV, so beside a steep edge they take in its tail.", "The rest of the states lies in shells that aren't named, such as most elements' outer s, or in no orbital, as between the atoms. Most metals' empty p shells aren't projected on, so their neighbours' counts and shares take in part of that weight.", "These states are calculated without spin–orbit coupling, which would split Ir 5d.", "The remaining notes are on the crystal's structure and ground state.", "r²SCAN puts the magnetic metals Cr, Fe and Co too low in energy beside many of their compounds, so one that has been made can seem unstable, most of all where that element is among its competing phases.", "r²SCAN can give a metal moments that are too large, or that the real one lacks, and can choose the wrong order."], "caution": "The crystal's structure or ground state is in some doubt; see the notes after the results.", "values": {"filled_shells": {"Cr 3d": {"electrons_per_atom": 5.0, "centre_eV": -2.61, "lower_mark_eV": -6.2, "upper_mark_eV": -0.6}, "Ir 5d": {"electrons_per_atom": 7.8, "centre_eV": -3.92, "lower_mark_eV": -7.0, "upper_mark_eV": -1.2}, "B 2p": {"electrons_per_atom": 2.5, "centre_eV": -5.17, "lower_mark_eV": -9.8, "upper_mark_eV": -1.7}}, "states_at_the_fermi_level_per_eV_per_atom": 0.31, "mean_states_per_eV_per_atom_in_ranges_from_the_fermi_level": {"−1.5 to 0 eV": 0.48, "−0.3 to 0 eV": 0.37, "0 to 0.3 eV": 0.34, "0 to 1.5 eV": 0.48}, "shares_at_the_fermi_level_percent": {"Cr 3d": 44, "Ir 5d": 37, "B 2p": 14, "the rest": 5}, "states_at_the_fermi_level_per_eV_per_atom_of_its_element": {"Cr 3d": 0.68, "Ir 5d": 0.38, "B 2p": 0.085}}, "structure": {"cell": {"a": 2.848, "b": 15.294, "c": 4.577}, "sites": [["Cr", "4d", 0, 0.3454, 0], ["Ir", "2a", 0, 0, 0.4876], ["Ir", "4d", 0, 0.0943, -0.0028], ["B", "2b", 0, 0.5, 0.3322], ["B", "4d", 0, 0.2197, 0.2007], ["B", "4d", 0, 0.221, 0.7997]], "relaxed_in": "r²SCAN", "starting_structure": "a guess, made by putting other elements into another crystal's structure, and relaxing or resizing it with learned potentials"}, "ground_state": {"method": "r²SCAN", "program": "our DFT code", "energy_above_hull_meV_per_atom": 42, "magnetic_order": "antiferromagnetic"}, "repeats": [{"of": "the analysis of the shells", "report": ["Our own script projected VASP's r²SCAN states of our DFT code's structure on free atoms' orbitals, made orthogonal by Löwdin's method, so counts and shares are approximate.", "Filled states per atom, of the shells that this analysis covers, with their centre, and in brackets their mean energies around the 10% and the 90% mark: Cr 3d, 5.0 electrons at −2.61 eV (−6.17 to −0.59); Ir 5d, 7.8 electrons at −3.91 eV (−6.98 to −1.19); B 2p, 2.5 electrons at −5.19 eV (−9.80 to −1.69).", "Energies are from the Fermi level, and states are counted down to −12 eV, or −17 for Cr 3d and B 2p. A shell may have gaps between its marks, and a little weight in a distant band can pull either one far out."]}, {"of": "the analysis of the Fermi level", "report": ["Our own script projected VASP's r²SCAN states of our DFT code's structure on free atoms' orbitals, made orthogonal by Löwdin's method, so counts and shares are approximate.", "States at the Fermi level, per eV and per atom of each element: Cr 3d 0.676, Ir 5d 0.384 and B 2p 0.085. So the states there are 44% Cr 3d, 37% Ir 5d, 14% B 2p and 5% in other orbitals.", "All the states, of both spins, per eV and atom: 0.309 at the Fermi level. Below it they average 0.369 over 0.3 eV and 0.483 over 1.5 eV, and above it 0.338 and 0.477.", "Within 1.5 eV of the Fermi level, and averaged over about 0.1 eV, that density is highest (0.59) at −1.35 eV. It is lowest (0.31) at +0.05 eV."]}], "notes_on_the_results": {"notes": ["Within 1.5 eV of the Fermi level the density of states, per eV and atom and averaged over about 0.1 eV, is highest (0.59) at −1.35 eV. Within 1.5 eV of the Fermi level it is lowest (0.31) at +0.05 eV.", "The remaining notes are on the crystal's structure and ground state.", "In its magnetic order, a distortion strains the crystal by up to 0.2%, which is averaged out in the structure that is given."]}, "run_times": {"this_property": ["Our DFT code, r²SCAN single point with density of states (20 atoms, 8×8×8 k-mesh, 14×14×14 k-mesh for the density of states, spin-polarised): 4.9 min on 16 vCPUs (AMD EPYC)."]}}